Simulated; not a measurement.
{"material": "amorphous Bi₄₀Al₃₄Hf₂₆ oxide", "family": "optical oxide films and glasses", "design": {"base": "Hf", "second": "Bi", "second_percent": 40, "third": "Al", "third_percent": 34, "fourth": null, "fourth_percent": 0}, "nominal_atomic_percent": {"Al": 12.93, "Bi": 15.21, "Hf": 9.89, "O": 61.98}, "method": "One cell of this glass, which learned potentials quenched from the melt and DFT then relaxed. One cell's values scatter about the glass's. Springs kept the hot anions from pairing. So fast a quench leaves more disorder than a real glass has, and the composition may really crystallise or unmix. VASP then calculated the cells in r²SCAN+rVV10 at one k-point, without spin. A cell counts as relaxed if no force is over 0.15 eV/Å. A learned potential proposes how the ions follow a strain or a field, and directions in which it slides are pinned. That can leave one cell's modulus a fifth too high. The moduli are Voigt's averages, an upper bound. Neighbours are counted within 1.32 times the cation's usual distance to its three nearest anions, and their means are over the cations. The mean bond length averages each kind of bond's median. The formation energy is from the elements' crystals and molecules, whose runs had their own cutoff and k-meshes, with no correction. The electrons' responses are plain r²SCAN's. The spectrum is of independent electrons on a finer mesh, with the empty bands raised by HSE06's shift. Tauc's line is fitted where α is 30,000 to 200,000 per cm, and no gap is given where it ends well below the cells' lowest transitions. The index is at 633 nm, from ε∞ in a finite field, with that spectrum's dispersion.", "check_against_measurements": {"summary": "Against measurements on dense films and bulk glasses of oxides and oxynitrides, this method's mean error, and its root-mean-square error in a change, were: density 1% low and 5% (45 cases); Young's modulus 18% low and 21% (29 cases); index 1% high and 3% (34 cases); dielectric constant κ 3% low and 37% (76 cases); Tauc gap 13% low and 23% (31 cases, and 1 with no value). Over amorphous materials of all sorts, they were 1% high and 2% for 50 bond lengths, and 1% high and 13% for 53 coordination numbers. No formation energy or thermal conductivity was compared.", "properties": {"density": {"bar": "met", "least_change_taken_as_resolved": "12%"}, "Young's modulus": {"bar": "missed, with an error in a change of 21% (23% among films), against a bar of 11% and 64% for predicting no change", "least_change_taken_as_resolved": "26%"}, "refractive index": {"bar": "missed, with an error in a change of 4.1% among films, against a bar of 3.5% and 19% for predicting no change", "least_change_taken_as_resolved": "7%"}, "dielectric constant κ": {"bar": "missed, with an error in a change of 37% (45% among films), against a bar of 15% and 90% for predicting no change", "least_change_taken_as_resolved": "57%"}, "Tauc gap": {"bar": "missed, with an error in a change of 23%, against a bar of 9% and 39% for predicting no change", "least_change_taken_as_resolved": "26%"}, "mean bond length": {"bar": "missed, with an error in a change of 2.7% among films, against a bar of 2% and 22% for predicting no change", "least_change_taken_as_resolved": "4%"}, "mean coordination number": {"bar": "missed, with an error in a change of 13% (15% among films), against a bar of 10% and 69% for predicting no change", "least_change_taken_as_resolved": "17%"}}}, "atoms_in_the_cell": {"Al": 12, "Bi": 16, "Hf": 10, "O": 62}, "density_g_per_cm3": 7.545, "youngs_modulus_gpa": 76.69, "mean_coordination": 5.237, "mean_bond_length_angstrom": 2.085, "formation_energy_ev_per_atom": -2.601, "bulk_modulus_gpa": 58.082, "shear_modulus_gpa": 29.959, "failures": [], "structure_from_the_learned_potential": {"cubic_cell_side_angstrom": 11.259, "positions_angstrom": {"Al": [[3.713, 10.668, 10.797], [1.723, 7.368, 0.47], [4.459, 5.677, 1.434], [6.778, 5.924, 7.089], [10.468, 9.897, 5.338], [8.321, 10.58, 9.025], [10.216, 1.448, 7.691], [6.593, 11.073, 0.322], [10.905, 3.22, 2.356], [4.877, 8.501, 1.373], [8.08, 9.135, 6.818], [2.853, 8.013, 9.41]], "Bi": [[10.917, 7.36, 6.93], [0.301, 10.137, 1.735], [5.344, 4.492, 4.522], [9.173, 3.872, 5.332], [3.905, 10.939, 3.186], [0.546, 1.233, 4.65], [3.084, 2.012, 7.617], [10.696, 6.866, 2.726], [5.847, 2.853, 0.179], [7.753, 1.045, 3.41], [7.727, 4.932, 2.209], [6.743, 8.061, 4.169], [10.53, 4.821, 10.827], [7.331, 2.581, 7.842], [0.843, 10.24, 8.975], [2.997, 3.02, 2.435]], "Hf": [[5.62, 8.669, 8.504], [5.732, 0.019, 6.127], [2.847, 7.595, 3.505], [1.111, 4.762, 5.16], [3.404, 6.037, 6.878], [6.77, 6.027, 10.535], [3.082, 4.635, 10.028], [8.105, 8.52, 0.63], [2.746, 9.604, 6.169], [1.27, 2.036, 10.6]], "O": [[0.207, 1.446, 8.951], [6.889, 5.421, 8.72], [3.363, 7.238, 1.328], [2.132, 0.104, 10.324], [5.288, 5.883, 6.153], [9.447, 3.002, 7.317], [7.527, 4.075, 11.147], [3.053, 4.498, 5.42], [10.019, 9.046, 0.928], [1.273, 6.283, 3.75], [7.435, 4.435, 6.392], [0.389, 2.983, 5.834], [7.241, 1.521, 6.046], [10.298, 1.926, 3.363], [10.912, 2.965, 0.616], [10.412, 5.736, 5.452], [9.352, 8.563, 5.649], [8.027, 10.44, 10.741], [8.551, 6.588, 0.172], [8.132, 8.063, 2.61], [1.189, 8.246, 2.087], [4.75, 8.768, 3.196], [6.97, 1.247, 1.322], [1.141, 3.565, 3.275], [8.779, 0.932, 8.587], [7.062, 5.777, 4.099], [4.907, 5.15, 10.821], [5.501, 4.126, 1.929], [2.096, 11.158, 7.441], [4.213, 7.157, 8.399], [7.589, 3.133, 3.49], [4.114, 9.261, 9.78], [3.088, 2.503, 9.828], [6.801, 8.036, 10.062], [1.078, 4.043, 10.019], [1.96, 1.684, 1.256], [1.589, 8.755, 10.621], [5.043, 1.401, 7.556], [3.735, 0.077, 5.402], [4.216, 5.922, 3.288], [5.8, 0.493, 4.032], [3.559, 4.442, 8.136], [2.354, 6.491, 10.209], [4.68, 9.537, 6.878], [5.843, 6.932, 1.134], [7.084, 7.666, 7.141], [1.359, 5.941, 6.817], [10.708, 10.403, 3.685], [0.332, 6.207, 0.808], [5.186, 0.36, 10.734], [1.986, 8.582, 7.988], [3.163, 7.603, 5.503], [10.004, 4.718, 2.569], [2.994, 4.491, 1.004], [6.355, 9.571, 1.196], [0.612, 9.006, 5.92], [10.493, 0.331, 6.181], [9.309, 9.454, 8.114], [7.224, 9.975, 5.467], [6.874, 10.249, 8.016], [2.416, 9.588, 4.042], [3.711, 9.88, 1.106]]}}, "structure_relaxed_by_dft": {"cubic_cell_side_angstrom": 11.235, "positions_angstrom": {"Al": [[3.709, 10.653, 10.774], [1.732, 7.349, 0.471], [4.449, 5.66, 1.424], [6.751, 5.893, 7.047], [10.447, 9.887, 5.318], [8.335, 10.553, 8.994], [10.234, 1.492, 7.644], [6.603, 11.036, 0.332], [10.835, 3.209, 2.329], [4.879, 8.48, 1.385], [8.059, 9.117, 6.787], [2.859, 8.006, 9.394]], "Bi": [[10.859, 7.337, 6.926], [0.363, 10.12, 1.7], [5.35, 4.457, 4.524], [9.09, 3.858, 5.285], [3.869, 10.93, 3.168], [0.55, 1.234, 4.6], [3.062, 2.027, 7.614], [10.664, 6.872, 2.73], [5.839, 2.809, 0.205], [7.752, 1.039, 3.451], [7.685, 4.99, 2.188], [6.723, 8.021, 4.181], [10.477, 4.823, 10.821], [7.307, 2.555, 7.836], [0.829, 10.225, 8.964], [2.964, 3.077, 2.479]], "Hf": [[5.613, 8.651, 8.463], [5.698, 0.032, 6.09], [2.845, 7.569, 3.5], [1.075, 4.74, 5.18], [3.38, 6.036, 6.861], [6.752, 6.0, 10.488], [3.079, 4.628, 10.005], [8.105, 8.483, 0.629], [2.729, 9.59, 6.157], [1.27, 2.038, 10.597]], "O": [[0.251, 1.474, 8.911], [6.913, 5.392, 8.676], [3.377, 7.226, 1.32], [2.126, 0.115, 10.33], [5.26, 5.9, 6.127], [9.407, 3.031, 7.305], [7.52, 4.072, 11.147], [3.03, 4.487, 5.408], [10.013, 9.013, 0.952], [1.285, 6.261, 3.766], [7.311, 4.345, 6.366], [0.38, 2.946, 5.87], [7.263, 1.487, 6.006], [10.207, 1.949, 3.371], [10.893, 2.909, 0.599], [10.375, 5.731, 5.389], [9.327, 8.544, 5.609], [8.024, 10.404, 10.709], [8.547, 6.553, 0.157], [8.133, 7.949, 2.593], [1.218, 8.219, 2.094], [4.737, 8.76, 3.199], [6.978, 1.229, 1.332], [1.056, 3.575, 3.293], [8.817, 0.92, 8.558], [7.114, 5.745, 4.178], [4.904, 5.131, 10.8], [5.445, 4.099, 1.947], [2.097, 11.131, 7.447], [4.217, 7.135, 8.389], [7.562, 3.143, 3.48], [4.12, 9.267, 9.737], [3.108, 2.503, 9.845], [6.784, 8.007, 10.034], [1.088, 4.041, 10.013], [1.975, 1.678, 1.295], [1.607, 8.76, 10.621], [5.053, 1.417, 7.518], [3.692, 0.102, 5.4], [4.227, 5.924, 3.284], [5.755, 0.519, 4.022], [3.565, 4.421, 8.109], [2.357, 6.488, 10.188], [4.68, 9.52, 6.841], [5.848, 6.905, 1.137], [7.069, 7.638, 7.094], [1.328, 5.908, 6.844], [10.717, 10.408, 3.668], [0.331, 6.22, 0.802], [5.19, 0.37, 10.734], [1.978, 8.558, 7.975], [3.145, 7.596, 5.505], [9.943, 4.726, 2.407], [2.96, 4.524, 1.003], [6.368, 9.533, 1.208], [0.602, 8.988, 5.921], [10.487, 0.332, 6.156], [9.3, 9.397, 8.086], [7.197, 9.947, 5.428], [6.885, 10.223, 7.983], [2.39, 9.569, 4.039], [3.716, 9.858, 1.102]]}}, "run_times": ["melt and quench on the learned potential PET-MAD-S 1.6 (with VASP's single points, to correct its pressure), 6 runs (97 to 100 atoms): 6,428 to 10,400 s each on 4 vCPUs (AMD EPYC).", "r²SCAN+rVV10 relaxation in VASP, 6 runs (97 to 100 atoms): 518 to 727 s each on 16 vCPUs (AMD EPYC, Intel Xeon).", "r²SCAN response to a field in VASP, 3 runs (100 atoms): 968 to 1,890 s each on 16 vCPUs (AMD EPYC, Intel Xeon).", "r²SCAN response to a field in VASP (again, by damped steps, as the Born charges had missed their sum rule), 2 runs (100 atoms): 2,168 to 2,587 s each on 16 vCPUs (AMD EPYC).", "r²SCAN+rVV10 force constants in VASP, 2 runs (100 atoms): 407 to 529 s each on 16 vCPUs (AMD EPYC, Intel Xeon).", "r²SCAN+rVV10 elastic constants in VASP, 6 runs (97 to 100 atoms): 642 to 1,157 s each on 16 vCPUs (AMD EPYC, Intel Xeon).", "HSE06 levels in VASP, 4 runs (100 atoms): 159 to 246 s each on 16 vCPUs (AMD EPYC, Intel Xeon).", "r²SCAN optical spectrum in VASP, 4 runs (100 atoms): 558 to 789 s each on 16 vCPUs (AMD EPYC).", "r²SCAN response to a field in VASP, with no result: 3,488 s on 16 vCPUs (Intel Xeon).", "r²SCAN response to a field in VASP (again, by damped steps, as the Born charges had missed their sum rule), with no result: 3,856 s on 16 vCPUs (AMD EPYC)."]}